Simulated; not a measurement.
{"formula": "TaNbIrPd", "space_group": "Pmmm", "property": "plasma frequency and Fermi velocity", "method": {"name": "r²SCAN", "program": "The DFT code and BoltzTraP2 26.3.1", "known_error": "In our tests on 28 metals, its plasma frequencies missed the measured ones by 13% in the median and were mostly too high, most of all in the magnets Fe and FeSn, at 1.7 and 2.6 times the measured."}, "notes": ["BoltzTraP2 interpolated the bands from 510 irreducible k-points. The sums over the Fermi surface are at 300 K, without spin–orbit coupling. The plasma frequency is Drude's, unscreened. All electrons are taken to have one mean free path λ, which isn't calculated. Correlations that make electrons heavier are left out."], "values": {"plasma_frequency_eV": 6.56, "rms_fermi_velocity_1e5_m_per_s": 6.11, "resistivity_times_mean_free_path_1e-16_ohm_m2": 7.47, "lowest_plasma_frequency_eV": 6.36, "highest_plasma_frequency_eV": 6.83, "resistivity_times_mean_free_path_along_best_axis_1e-16_ohm_m2": 7.26, "resistivity_times_mean_free_path_along_worst_axis_1e-16_ohm_m2": 7.64}, "structure": {"cell": {"a": 3.99, "b": 3.976, "c": 4.009}, "sites": [["Ta", "1a", 0, 0, 0], ["Nb", "1d", 0.5, 0, 0.5], ["Ir", "1f", 0.5, 0.5, 0], ["Pd", "1g", 0, 0.5, 0.5]], "relaxed_in": "r²SCAN", "starting_structure": "a calculated one from the Alexandria database"}, "ground_state": {"method": "r²SCAN", "program": "dft", "energy_above_hull_meV_per_atom": 84, "magnetic_order": "none"}, "notes_on_the_results": {"notes": ["The plasma frequency is 6.83 eV along b, 6.47 along c and 6.36 along a, with a root mean square of 6.56. On their own k-mesh, these sums have 0.70 states per eV and atom at the Fermi level.", "The resistivity times λ is 7.26 × 10⁻¹⁶ Ω m² along b, 7.51 along c and 7.64 along a, with a harmonic mean of 7.47."]}, "run_times": {"this_property": ["r²SCAN single point with band energies, 3 runs (4 atoms, 686 k-points): from 14 s (bands at 189 k-points) to 17 s (bands at 320 k-points) on 4 vCPUs (AMD EPYC), summing to 46 s.", "BoltzTraP2, band interpolation and Boltzmann transport, 2 runs (4 atoms, 5 bands): 12 s (189 irreducible k-points) and 13 s (510 irreducible k-points) on 4 vCPUs (AMD EPYC).", "Together these used 4.7 vCPU-minutes."]}}